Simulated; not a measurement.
{"formula": "V4Fe5Al", "space_group": "P4/mmm", "property": "orbital make-up of the electronic states", "method": {"name": "r²SCAN, with Löwdin's projections of the states", "program": "our DFT code", "known_error": "In our tests on 61 crystals, our DFT code and VASP agreed within 0.05 eV on a centre and 1 point on a share nine times in ten, but another choice of orbitals often changes a share by 10 to 60% of itself, and typically moves a centre by 0.1 eV, or by 0.3 for an early metal's d and 0.7 for a metal's p."}, "notes": ["Our DFT code projects the states on free atoms' orbitals, made orthogonal by Löwdin's method, and our own script averages over energy, so counts and shares are approximate.", "A shell's centre is the mean energy of the middle 80% of its filled states, over all its element's atoms, and its marks are the means around their 10% and 90% points. Its count includes its share of the bonds, so a formally empty shell has one too.", "Energies are from the Fermi level, and states are counted down to −12 eV, or −17 for V 3d and Al 3p. A shell may have gaps between its marks, so its centre is a mean and needn't be a level. Weight in a distant band can pull a mark far out, and the centre too.", "Densities of states are of both spins, and are converged to about 5%, except beside narrow peaks and in dips. Those at the Fermi level are averaged over about 0.1 eV, so beside a steep edge they take in its tail.", "The rest of the states lies in shells that aren't named, such as most elements' outer s, or in no orbital, as between the atoms. Most metals' empty p shells aren't projected on, so their neighbours' counts and shares take in part of that weight.", "The remaining notes are on the crystal's structure and ground state.", "r²SCAN puts the magnetic metals Cr, Fe and Co too low in energy beside many of their compounds, so one that has been made can seem unstable, most of all where that element is among its competing phases.", "r²SCAN can give a metal moments that are too large, or that the real one lacks, and can choose the wrong order."], "values": {"filled_shells": {"V 3d": {"electrons_per_atom": 3.9, "centre_eV": -2.48, "lower_mark_eV": -4.3, "upper_mark_eV": -0.8}, "Fe 3d": {"electrons_per_atom": 6.8, "centre_eV": -2.66, "lower_mark_eV": -4.3, "upper_mark_eV": -0.9}, "Al 3p": {"electrons_per_atom": 2.5, "centre_eV": -3.95, "lower_mark_eV": -7.4, "upper_mark_eV": -1.2}}, "states_at_the_fermi_level_per_eV_per_atom": 0.63, "mean_states_per_eV_per_atom_in_ranges_from_the_fermi_level": {"−1.5 to 0 eV": 0.79, "−0.3 to 0 eV": 0.68, "0 to 0.3 eV": 0.74, "0 to 1.5 eV": 1.22}, "shares_at_the_fermi_level_percent": {"Fe 3d": 47, "V 3d": 40, "Al 3p": 2, "the rest": 12}, "states_at_the_fermi_level_per_eV_per_atom_of_its_element": {"V 3d": 0.62, "Fe 3d": 0.59, "Al 3p": 0.11}}, "structure": {"cell": {"a": 2.911, "c": 14.496}, "sites": [["V", "2g", 0, 0, 0.1021], ["V", "2g", 0, 0, 0.3059], ["Fe", "1c", 0.5, 0.5, 0], ["Fe", "2h", 0.5, 0.5, 0.2029], ["Fe", "2h", 0.5, 0.5, 0.3966], ["Al", "1b", 0, 0, 0.5]], "relaxed_in": "r²SCAN", "starting_structure": "a calculated one from the Alexandria database"}, "ground_state": {"method": "r²SCAN", "program": "our DFT code", "energy_above_hull_meV_per_atom": 77, "magnetic_order": "antiferromagnetic"}, "notes_on_the_results": {"notes": ["Within 1.5 eV of the Fermi level the density of states, per eV and atom and averaged over about 0.1 eV, is highest (1.57) at +1.15 eV. Within 1.5 eV of the Fermi level it is lowest (0.54) at −0.30 eV."]}, "run_times": {"this_property": ["Our DFT code, r²SCAN single point with density of states (20 atoms, 432 k-points, 1,452-point k-mesh for the density of states, spin-polarised): 87 s on 16 vCPUs (AMD EPYC)."]}}